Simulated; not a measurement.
{"formula": "LaPd2Ag3", "space_group": "P6/mmm", "property": "Bader charges", "method": {"name": "r²SCAN, with Bader's analysis of the density", "program": "our DFT code", "known_error": "In our tests on over 100 crystals, our DFT code's and VASP's mean charges of an element differed by 0.01 e in the median, and by about 0.3 e at most, in perchlorates, where our DFT code's match a calculation with all the electrons."}, "notes": ["A Bader charge is not an oxidation state: in a salt it's usually smaller, and in an alloy it also counts how the atoms share the space.", "Our own script averages the atoms' charges, and gives any maximum of the density on a bond between two like atoms of a non-metal or metalloid to those atoms.", "Electrons between the atoms, as in an electride, count as an atom's unless the density has a maximum there."], "structure": {"cell": {"a": 5.455, "c": 4.624}, "sites": [["La", "1a", 0, 0, 0], ["Pd", "2c", "1/3", "2/3", 0], ["Ag", "3g", 0.5, 0, 0.5]], "relaxed_in": "r²SCAN", "starting_structure": "a calculated one from the Alexandria database"}, "values": {"mean_charges_e": {"La": 1.64, "Pd": -0.53, "Ag": -0.19}, "mean_basin_volumes_Å3": {"La": 22.8, "Pd": 19.3, "Ag": 19.2}}, "ground_state": {"method": "r²SCAN", "program": "our DFT code", "energy_above_hull_meV_per_atom": 14, "magnetic_order": "none"}, "run_times": {"this_property": ["Our DFT code, r²SCAN single point with Bader charges (6 atoms, 891 k-points): 15 s on 4 vCPUs (AMD EPYC)."]}}